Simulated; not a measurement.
{"formula": "La2Ni2Al3", "space_group": "C2/m", "property": "optical response and colour of a metal", "method": {"name": "r²SCAN", "program": "dft", "known_error": "In our tests on 21 metals, its reflectance near 633 nm missed the measured one by 4 percentage points in the median, but by 19 to 28 in copper, TiN and AuAl₂, and in an earlier test by 38 in VN."}, "notes": ["The spectrum is that of independent particles, without local fields or spin–orbit coupling. The free electrons' damping isn't calculated, but taken as 0.1 eV. The transitions between bands are smeared by 0.1 eV, and their lifetimes, which would smooth peaks and dips, are left out.", "A reflectance is a flat surface's at normal incidence, and the colour is that of its mirror reflection in daylight. They and ε are means over polarisations. The film is free-standing and has that mean ε, and the sunlight is AM1.5G. The sphere is far smaller than the wavelength, and a value for a range is a mean over photon energy.", "r²SCAN misplaces the f levels of La, so the transitions from or to them are unreliable.", "The lowest plasmon is taken as the first energy at which ε₁ rises through zero with an ε₂ under 2, or under 5 if that zero is sharp. The strongest peak of energy loss can lie far higher. Over 8 eV ε₁ often grazes zero, so the plasmon can be many eV wide, and another zero could have counted. Its energy hasn't been tested against measurement."], "structure": {"cell": {"a": 11.015, "b": 4.095, "c": 7.171, "beta": 121.07}, "sites": [["La", "4i", 0.3655, 0, 0.2253], ["Ni", "4i", 0.3704, 0, 0.7935], ["Al", "2a", 0, 0, 0], ["Al", "4i", 0.1561, 0, 0.4333]], "relaxed_in": "r²SCAN", "starting_structure": "a calculated one from the Alexandria database"}, "values": {"unscreened_plasma_energy_of_free_electrons_eV": 3.64, "least_unscreened_plasma_energy_over_polarisations_eV": 3.02, "polarisation_of_plasmon_and_onset": "in the direction in which the crystal conducts best", "lowest_plasmon_eV": 13.21, "interband_onset_eV": null, "reflectance_percent": {"450 nm": 53, "550 nm": 54, "633 nm": 53, "650 nm": 53}, "permittivity_at_633_nm": {"ε1": -0.09, "ε2": 19}, "interband_ε2": {"0.5 eV": 77, "0.75 eV": 52, "1 eV": 37, "1.25 eV": 26, "1.5 eV": 20, "2 eV": 20, "3 eV": 12, "5 eV": 7.4}, "plasmonic_quality_−ε1/ε2_at_633_nm": 0.0, "colour_CIELAB": {"L*": 79, "a*": 0, "b*": 1, "C*": 1}, "sunlight_absorbed_by_an_opaque_piece_percent": 40, "daylight_through_a_10_nm_film_percent": 24, "width_of_hyperbolic_range_eV": 0.0, "absorption_of_a_small_sphere_in_water_um2_per_um3": {"400 to 700 nm": 17, "700 to 1350 nm": 6.0}, "mean_interband_ε2_from_800_to_2500_nm": 40}, "ground_state": {"method": "r²SCAN", "program": "dft", "energy_above_hull_meV_per_atom": 41, "magnetic_order": "none"}, "notes_on_the_results": {"notes": ["The free electrons' plasma energy is 3.64 eV (4.1 along b, 3.7 at 26° from c and 3.0 at 57° from a). The plasmon is given for light polarised in the direction in which the crystal conducts best. That polarisation's ε₁ first rises through zero at 4.07 eV, but with an ε₂ of 8.1 that is too damped to count as a plasmon. The lowest zero that is sharp, or has little loss, is the plasmon at 13.21 eV.", "For light polarised in the direction in which the crystal conducts best, the ε₂ of the transitions between bands is already over 1 at 0.3 eV, the lowest energy that is looked at, so no onset is given. A clear window, in which it stays under 1 just above the plasmon, is looked for only where the plasmon lies under 5 eV.", "At 633 nm, by axis, ε is −2.0 + 18i along b, −0.76 + 16i at 7° from a and 2.5 + 24i nearly perpendicular to the ab plane. Depending on the polarisation, the reflectance runs from 50 to 56%, a contrast of 6 points.", "The absorption of a small sphere of it in water has no strong, clear peak between 0.5 and 5 eV, but rises to 72 μm² per μm³ by 5 eV. The sphere's plasmon needs ε₁ near −3.5 and a small ε₂.", "From 3.67 eV to 4.50 eV, ε₁ is negative for one polarisation and positive for another, and that is the widest of several such stretches. But to count as hyperbolic it has to be larger in size than ε₂ in both, and no such range is 0.05 eV wide. Within that stretch it comes nearest at 3.84 eV, where ε is −2.8 + 11i at 43° from c and 1.3 + 8.0i at 12° from a."]}, "run_times": {"this_property": ["r²SCAN single point with independent-particle optics (7 atoms, 450 k-points, 110 bands, k·p interpolation between the k-points): 1.7 min on 4 vCPUs (AMD EPYC)."]}}